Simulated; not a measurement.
{"formula": "HfRhPtGa", "space_group": "I-4m2", "property": "plasma frequency and Fermi velocity", "method": {"name": "r²SCAN", "program": "The DFT code and BoltzTraP2 26.3.1", "known_error": "In our tests on 28 metals, its plasma frequencies missed the measured ones by 13% in the median and were mostly too high, most of all in the magnets Fe and FeSn, at 1.7 and 2.6 times the measured."}, "notes": ["BoltzTraP2 interpolated the bands from 1881 irreducible k-points. The sums over the Fermi surface are at 300 K, without spin–orbit coupling. The plasma frequency is Drude's, unscreened. All electrons are taken to have one mean free path λ, which isn't calculated. Correlations that make electrons heavier are left out."], "structure": {"cell": {"a": 4.076, "c": 7.56}, "sites": [["Hf", "2a", 0, 0, 0], ["Rh", "2c", 0, 0.5, 0.25], ["Pt", "2d", 0, 0.5, 0.75], ["Ga", "2b", 0, 0, 0.5]], "relaxed_in": "r²SCAN", "starting_structure": "a calculated one from the Alexandria database"}, "values": {"plasma_frequency_eV": 2.53, "rms_fermi_velocity_1e5_m_per_s": 5.71, "resistivity_times_mean_free_path_1e-16_ohm_m2": 46.3, "lowest_plasma_frequency_eV": 1.96, "highest_plasma_frequency_eV": 3.39, "resistivity_times_mean_free_path_along_best_axis_1e-16_ohm_m2": 28.4, "resistivity_times_mean_free_path_along_worst_axis_1e-16_ohm_m2": 67.5}, "ground_state": {"method": "r²SCAN", "program": "dft", "energy_above_hull_meV_per_atom": 53, "magnetic_order": "none"}, "notes_on_the_results": {"notes": ["The plasma frequency is 1.96 eV in the ab plane and 3.39 along c, with a root mean square of 2.53. On their own k-mesh, these sums have 0.12 states per eV and atom at the Fermi level.", "The resistivity times λ is 67.5 × 10⁻¹⁶ Ω m² in the ab plane and 28.4 along c, with a harmonic mean of 46.3."]}, "run_times": {"this_property": ["r²SCAN single point with band energies, 6 runs (4 atoms, 800 k-points): from 13 s (bands at 114 k-points) to 29 s (bands at 725 k-points) on 4 vCPUs (AMD EPYC), summing to 2.0 min.", "r²SCAN single point with band energies (4 atoms, 800 k-points, bands at 1,881 k-points): 18 s on 16 vCPUs (AMD EPYC).", "BoltzTraP2, band interpolation and Boltzmann transport, 4 runs (4 atoms, 5 bands): from 10 s (114 irreducible k-points) to 36 s (1,881 irreducible k-points) on 4 vCPUs (AMD EPYC), summing to 67 s.", "Together these used 17 vCPU-minutes."]}}